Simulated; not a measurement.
{"material": "amorphous SiO₂/largely crystalline HfO₂ with an oxide layer of 50% Ge and 50% Zr", "family": "dipole layers between amorphous silica and largely crystalline hafnia", "design": {"dopant": "Ge", "codopant": "Zr", "share": 50}, "added_cations_1e14_per_cm2": {"Ge": 3.63, "Zr": 3.63}, "method": "Learned potentials made this structure. NEP89 quenched the two films, and PET-MAD relaxed them, and then, with every mass set to 25 u, melted the middle of the stack at 5000 K, held it at 3200 K for 4.5 ps, cooled it to 1400 K in 9 ps and then to 100 K, and relaxed it. r²SCAN at 500 eV (PAW, Γ point, dipole correction) then relaxed it for up to 12 steps, towards 0.12 eV/Å. Atoms tagged 0 stayed where the potentials put them, and those tagged 2 moved as one body. The undoped stacks' and crystalline oxides' values were calculated beforehand in the DFT code, with the same PAW files. A threshold shift is the vacuum step of a blank, which is the same stack with a layer of HfO₂, less this stack's.", "check_against_measurements": "This method missed its check: for six elements, differences between mean shifts were 0.32 V off, where 0.25 was allowed and predicting no change gives 0.44. That supports a large change's direction, and not its size. The other quantities are unchecked. No measured shift was compared for Ge. No measured shift was compared for Zr.", "limits": "There is no silicon channel, gate metal or fixed charge, and the layer was put at the interface by hand. The potentials have no explicit long-range electrostatics. PET-MAD's energies favour large dipoles more than r²SCAN's do, so it probably exaggerates differences between layers. The slab's free faces can set its gap. The melt's height is fixed by an assumed volume for each oxide, which the added thickness mostly repeats.", "note": "This is one small glass. Its step scatters from glass to glass by 0.6 to 1.2 V, depending on the layer, so only the mean of many is a prediction. A state's shares are as the DFT code divides it among the atoms, and another division would give other shares.", "zero_of_the_shifts": "The blank only adds HfO₂ to HfO₂, which should shift nothing, yet its vacuum step lies 0.26 ± 0.05 V from that of the stack with no layer, for an unknown cause. So the zero of these shifts is unsure by about that much, and those from the blank were mostly more negative than the measured ones. This layer's mean shift is negative from the blank and positive from the stack with no layer, so the calculation doesn't show which way it moves a threshold.", "threshold_shift_of_all_cells_V": {"mean": -0.046, "standard_error": 0.062, "cells": 127, "mean_from_the_stack_with_no_layer": 0.218}, "r2SCAN": {"vacuum_step_hafnia_less_silica_eV": -2.576, "slab_gap_eV": 3.821, "highest_filled_state_shares": {"O": 0.96, "Si": 0.02, "Hf": 0.01, "Ge": 0.0, "Zr": 0.01}, "lowest_empty_state_shares": {"O": 0.43, "Si": 0.0, "Hf": 0.4, "Ge": 0.09, "Zr": 0.08}, "threshold_shift_V": 0.715, "largest_force_left_eV_per_angstrom": 0.116, "dopants": {"Ge": {"effective_coordination_number": 3.88, "oxygen_bond_angstrom": 1.748, "share_of_its_oxygens_on_Si": 0.21, "share_of_its_oxygens_on_Hf": 0.57}, "Zr": {"effective_coordination_number": 4.81, "oxygen_bond_angstrom": 2.043, "share_of_its_oxygens_on_Si": 0.26, "share_of_its_oxygens_on_Hf": 0.63}}, "Si_O_Si_bridges": 44, "oxygens_on_one_Si": 8, "O_O_bonds": 0}, "structure_from_the_learned_potentials": {"cell_angstrom": [10.5, 10.5, 29.0], "elements": "O O O O Si O Si O O O O O Si O O Si Si Si O Si Si O O O Si O Si O O Si O O O Si O O O O O Si Si O O Si O O O O O Si Si O O O O O O Si Si O Si O O O Si Si O O Si O O Si O Hf Hf O O O O O O O O O O O O Hf O O Hf Hf O O O Hf Hf O O Hf O Hf Hf O Hf Hf Hf Hf O O Hf O Hf O O O O O O O O O O Hf O O O O Hf Hf Hf Hf O O O O Hf O Hf O O Hf O O O O Ge O O O O O Ge O Zr Zr O O O O O O O O Zr Ge Zr Ge", "tags": "010011110010000101000110111100010010000011101100100010111111000110101101212112222211122112221222111211121121112222121111211121222112122222212111111111111111111111111111", "positions_angstrom": [[7.958, 3.794, 7.631], [6.216, 8.526, 9.965], [5.118, 6.359, 5.331], [9.864, 5.05, 6.08], [3.107, 9.236, 9.655], [0.563, 3.115, 9.615], [3.452, 3.34, 11.215], [10.05, 9.373, 18.073], [9.252, 0.925, 7.782], [0.346, 1.408, 5.649], [5.387, 5.958, 10.249], [6.62, 9.999, 7.645], [1.799, 3.466, 8.593], [5.679, 4.941, 7.42], [5.818, 0.955, 5.472], [0.003, 7.451, 12.235], [1.825, 1.175, 6.327], [5.309, 7.466, 10.814], [1.164, 7.209, 6.538], [4.845, 2.131, 6.022], [5.746, 4.946, 5.787], [6.472, 3.627, 9.691], [6.744, 1.571, 12.415], [1.703, 10.051, 6.332], [0.016, 1.971, 10.596], [5.17, 9.68, 13.518], [7.721, 6.579, 11.784], [7.254, 5.024, 11.891], [5.318, 7.782, 7.66], [0.31, 5.913, 7.112], [3.46, 8.271, 5.986], [3.544, 1.746, 11.466], [8.858, 8.914, 8.811], [5.643, 9.071, 8.594], [3.786, 7.999, 10.518], [2.117, 8.838, 8.411], [7.311, 4.863, 5.322], [4.976, 3.59, 5.27], [1.847, 2.175, 7.615], [2.095, 8.552, 6.812], [9.36, 7.489, 9.424], [7.509, 0.613, 15.076], [7.907, 0.334, 10.302], [9.296, 1.217, 6.153], [0.99, 6.21, 12.472], [3.078, 3.642, 9.613], [4.357, 10.012, 8.912], [9.771, 6.56, 8.137], [8.159, 6.743, 10.219], [6.4, 3.652, 8.104], [5.002, 7.804, 6.06], [8.697, 2.614, 5.577], [10.47, 7.743, 10.609], [8.28, 0.032, 5.603], [10.398, 0.493, 9.896], [9.018, 0.43, 12.921], [2.455, 4.093, 12.246], [9.04, 0.012, 9.141], [8.128, 1.178, 11.714], [0.469, 8.649, 13.188], [6.719, 10.214, 6.008], [3.318, 1.574, 5.749], [5.481, 2.404, 7.533], [1.021, 1.692, 11.821], [9.007, 0.782, 14.528], [8.514, 4.124, 6.134], [2.324, 10.098, 10.743], [6.064, 8.851, 5.383], [6.046, 4.61, 10.888], [3.911, 6.635, 12.915], [1.253, 4.799, 7.844], [2.331, 0.757, 11.872], [6.236, 2.378, 21.906], [8.612, 9.441, 19.538], [7.7, 2.376, 23.298], [2.416, 7.476, 19.761], [7.655, 4.351, 19.226], [0.983, 5.879, 21.909], [0.983, 9.383, 21.906], [0.986, 2.382, 21.915], [8.958, 9.392, 21.708], [3.747, 7.632, 23.665], [4.576, 2.429, 18.025], [9.825, 2.571, 17.588], [10.473, 5.796, 18.238], [6.553, 4.124, 23.728], [3.71, 9.393, 21.709], [0.626, 0.573, 17.734], [1.726, 1.968, 18.853], [3.745, 4.13, 23.675], [5.123, 7.627, 22.199], [7.705, 5.875, 23.297], [7.112, 2.159, 18.1], [1.308, 7.631, 23.718], [8.961, 2.379, 21.716], [5.117, 0.629, 22.198], [0.897, 3.886, 18.484], [0.423, 7.562, 16.347], [2.772, 6.196, 17.655], [10.367, 0.632, 22.2], [4.872, 9.12, 18.093], [6.375, 7.717, 17.654], [3.628, 9.164, 19.63], [6.558, 7.626, 23.724], [3.852, 5.933, 19.526], [5.936, 0.488, 18.146], [7.705, 9.38, 23.294], [3.506, 2.538, 19.693], [9.974, 0.771, 19.786], [4.528, 0.614, 19.904], [2.455, 5.879, 23.294], [6.232, 9.378, 21.909], [2.454, 2.38, 23.303], [8.993, 4.13, 23.672], [8.241, 6.64, 17.355], [1.301, 0.629, 23.727], [9.975, 4.808, 15.739], [2.415, 4.332, 19.66], [5.495, 5.926, 18.231], [4.895, 4.084, 20.03], [8.992, 0.628, 23.673], [10.154, 7.677, 20.018], [10.083, 3.972, 20.06], [8.756, 5.99, 19.57], [6.55, 0.629, 23.724], [5.85, 7.546, 15.788], [3.743, 0.632, 23.671], [1.304, 4.133, 23.73], [10.37, 7.632, 22.196], [6.097, 3.976, 17.788], [0.954, 7.849, 18.411], [10.369, 4.128, 22.204], [7.361, 9.554, 17.854], [8.96, 5.881, 21.712], [8.997, 7.633, 23.665], [3.712, 5.876, 21.712], [2.454, 9.383, 23.293], [3.71, 2.384, 21.717], [5.117, 4.125, 22.203], [6.33, 7.436, 12.154], [6.234, 5.874, 21.913], [3.6, 2.062, 16.128], [4.882, 7.607, 20.157], [9.367, 2.392, 14.71], [2.956, 8.492, 15.159], [2.406, 0.171, 13.358], [2.504, 5.626, 13.068], [2.333, 5.557, 14.822], [1.983, 9.67, 18.507], [7.586, 7.606, 19.616], [4.561, 4.233, 16.282], [7.396, 0.551, 19.942], [9.757, 6.314, 16.556], [2.081, 3.629, 16.776], [8.522, 2.292, 19.58], [1.41, 9.598, 14.641], [7.399, 3.967, 16.276], [8.972, 7.007, 12.698], [9.079, 2.412, 11.204], [5.133, 0.729, 16.284], [10.15, 0.025, 15.439], [4.893, 3.868, 11.684], [2.02, 0.759, 16.267], [4.24, 2.213, 14.342], [5.772, 0.941, 14.068], [3.033, 5.086, 16.317], [4.634, 7.992, 14.285], [8.998, 3.362, 16.071]]}, "structure_after_r2SCAN": {"cell_angstrom": [10.5, 10.5, 29.0], "elements": "O O O O Si O Si O O O O O Si O O Si Si Si O Si Si O O O Si O Si O O Si O O O Si O O O O O Si Si O O Si O O O O O Si Si O O O O O O Si Si O Si O O O Si Si O O Si O O Si O Hf Hf O O O O O O O O O O O O Hf O O Hf Hf O O O Hf Hf O O Hf O Hf Hf O Hf Hf Hf Hf O O Hf O Hf O O O O O O O O O O Hf O O O O Hf Hf Hf Hf O O O O Hf O Hf O O Hf O O O O Ge O O O O O Ge O Zr Zr O O O O O O O O Zr Ge Zr Ge", "tags": "010011110010000101000110111100010010000011101100100010111111000110101101212112222211122112221222111211121121112222121111211121222112122222212111111111111111111111111111", "positions_angstrom": [[7.958, 3.794, 7.631], [6.223, 8.5, 9.954], [5.118, 6.359, 5.331], [9.864, 5.05, 6.08], [3.113, 9.209, 9.636], [0.604, 3.089, 9.653], [3.451, 3.267, 11.124], [9.784, 9.172, 17.773], [9.252, 0.925, 7.782], [0.346, 1.408, 5.649], [5.401, 5.892, 10.194], [6.62, 9.999, 7.645], [1.799, 3.466, 8.593], [5.679, 4.941, 7.42], [5.818, 0.955, 5.472], [-0.054, 7.399, 12.127], [1.825, 1.175, 6.327], [5.306, 7.404, 10.732], [1.164, 7.209, 6.538], [4.845, 2.131, 6.022], [5.746, 4.946, 5.787], [6.488, 3.57, 9.689], [6.702, 1.586, 12.299], [1.703, 10.051, 6.332], [0.012, 1.942, 10.607], [5.082, 9.607, 13.245], [7.688, 6.521, 11.747], [7.239, 4.967, 11.879], [5.318, 7.782, 7.66], [0.31, 5.913, 7.112], [3.46, 8.271, 5.986], [3.512, 1.669, 11.344], [8.858, 8.914, 8.811], [5.643, 9.071, 8.594], [3.79, 7.942, 10.452], [2.117, 8.838, 8.411], [7.311, 4.863, 5.322], [4.976, 3.59, 5.27], [1.847, 2.175, 7.615], [2.095, 8.552, 6.812], [9.318, 7.481, 9.392], [7.373, 0.506, 14.938], [7.835, 0.37, 10.186], [9.296, 1.217, 6.153], [0.888, 6.108, 12.198], [3.128, 3.631, 9.537], [4.357, 10.012, 8.912], [9.771, 6.56, 8.137], [8.131, 6.708, 10.19], [6.4, 3.652, 8.104], [5.002, 7.804, 6.06], [8.697, 2.614, 5.577], [10.417, 7.786, 10.549], [8.28, 0.032, 5.603], [10.363, 0.47, 9.906], [8.881, 0.238, 12.768], [2.38, 3.972, 12.107], [9.023, 0.009, 9.11], [8.076, 1.146, 11.614], [0.465, 8.562, 13.081], [6.719, 10.214, 6.008], [3.318, 1.574, 5.749], [5.481, 2.404, 7.533], [0.994, 1.612, 11.839], [8.868, 0.617, 14.362], [8.514, 4.124, 6.134], [2.299, 10.01, 10.744], [6.064, 8.851, 5.383], [6.034, 4.547, 10.872], [3.81, 6.494, 12.741], [1.253, 4.799, 7.844], [2.314, 0.696, 11.832], [5.932, 2.2, 21.544], [8.337, 9.275, 19.197], [7.397, 2.198, 22.937], [2.149, 7.325, 19.45], [7.373, 4.188, 18.883], [0.679, 5.701, 21.548], [0.679, 9.205, 21.544], [0.682, 2.204, 21.554], [8.655, 9.214, 21.346], [3.443, 7.454, 23.303], [4.298, 2.284, 17.67], [9.534, 2.453, 17.265], [10.218, 5.613, 17.869], [6.249, 3.946, 23.366], [3.406, 9.215, 21.348], [0.334, 0.389, 17.41], [1.436, 1.812, 18.528], [3.441, 3.952, 23.314], [4.819, 7.449, 21.838], [7.402, 5.698, 22.936], [6.823, 2.014, 17.762], [1.004, 7.453, 23.356], [8.657, 2.202, 21.355], [4.813, 0.451, 21.836], [0.633, 3.714, 18.144], [0.209, 7.417, 16.025], [2.485, 6.043, 17.362], [10.063, 0.454, 21.839], [4.61, 8.966, 17.739], [6.124, 7.557, 17.388], [3.355, 9.006, 19.261], [6.254, 7.449, 23.362], [3.575, 5.764, 19.182], [5.687, 0.325, 17.812], [7.402, 9.202, 22.933], [3.226, 2.369, 19.331], [9.699, 0.603, 19.426], [4.256, 0.448, 19.555], [2.151, 5.701, 22.933], [5.929, 9.2, 21.548], [2.15, 2.202, 22.942], [8.689, 3.953, 23.31], [8.017, 6.491, 17.061], [0.998, 0.451, 23.365], [9.693, 4.699, 15.355], [2.144, 4.161, 19.321], [5.226, 5.762, 17.905], [4.614, 3.911, 19.685], [8.688, 0.45, 23.311], [9.885, 7.468, 19.685], [9.796, 3.822, 19.712], [8.497, 5.813, 19.198], [6.246, 0.451, 23.362], [5.782, 7.394, 15.492], [3.44, 0.454, 23.31], [1.001, 3.955, 23.368], [10.066, 7.454, 21.834], [5.828, 3.827, 17.429], [0.695, 7.66, 18.097], [10.065, 3.95, 21.842], [7.103, 9.394, 17.534], [8.656, 5.704, 21.35], [8.694, 7.455, 23.304], [3.409, 5.699, 21.35], [2.15, 9.206, 22.932], [3.406, 2.206, 21.356], [4.814, 3.947, 21.841], [6.273, 7.35, 12.113], [5.93, 5.697, 21.551], [3.365, 1.938, 15.783], [4.611, 7.448, 19.791], [9.249, 2.23, 14.432], [2.931, 8.344, 14.974], [2.412, 0.106, 13.322], [2.375, 5.533, 12.846], [2.034, 5.492, 14.564], [1.711, 9.484, 18.149], [7.319, 7.433, 19.293], [4.292, 4.13, 15.97], [7.132, 0.399, 19.597], [9.514, 6.189, 16.203], [1.811, 3.485, 16.434], [8.24, 2.15, 19.216], [1.391, 9.475, 14.54], [7.139, 3.802, 15.921], [8.932, 6.976, 12.659], [9.075, 2.377, 11.214], [4.896, 0.586, 15.955], [10.005, -0.1, 15.321], [4.861, 3.817, 11.65], [1.842, 0.605, 16.037], [4.134, 2.157, 14.065], [5.656, 0.86, 13.853], [2.755, 4.958, 16.01], [4.589, 7.889, 14.011], [8.752, 3.238, 15.719]]}, "run_times": ["melt and quench of 2 cells with the learned potential PET-MAD, 64 runs (168 atoms): 2,109 to 6,136 s each on 4 vCPUs (AMD EPYC, Intel Xeon).", "r²SCAN relaxation, 128 runs (168 atoms): 109 to 1,569 s each on 16 vCPUs (AMD EPYC, Intel Xeon).", "HSE06 single point, 4 runs (168 atoms): 424 to 1,477 s each on 16 vCPUs (AMD EPYC, Intel Xeon)."]}